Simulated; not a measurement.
{"formula": "Y4Sb2AsTe", "space_group": "P2/m", "property": "relaxed structure and formation energy", "method": {"name": "r²SCAN+rVV10", "program": "dft"}, "notes": ["A learned potential took the relaxation's first steps, and DFT finished it. No distortion of lower symmetry was looked for, except any that an order of spins or orbitals brings, so the crystal may be unstable against one.", "The values with spin–orbit coupling rest on a further run, with no atom moved. All the others leave it out.", "The hull is built from a list of measured and predicted phases of these elements, in the same method. Most of those were relaxed by a learned potential and then loosely by DFT, which in a few left the potential's cell as it was.", "In our tests the cohesive energies of 22 transition metals missed by 0.4 eV per atom on average, and a compound carries its elements' errors in proportion.", "The states at the Fermi level are averaged over about 0.1 eV.", "A label such as Y1 counts that element's sites, in the structure's order.", "The formation energy is relative to hcp Y (ferromagnetic in r²SCAN+rVV10, unlike the real metal; the moments lower that metal by about 40 meV per Y atom), rhombohedral Sb, grey As and trigonal Te.", "Our list of phases has no other structure of this formula, so none was compared."], "values": {"formation_energy_eV_per_atom": -1.569, "energy_above_hull_meV_per_atom": 35, "cohesive_energy_eV_per_atom": 5.14, "band_gap_eV": 0.0, "states_at_fermi_level_per_eV_per_atom": 0.23, "unenhanced_sommerfeld_coefficient_mJ_per_K2_per_mol_of_atoms": 0.54, "density_g_per_cm3": 5.93, "volume_Å3_per_atom": 28.07, "magnetic_order": "none", "formation_energy_with_spin_orbit_eV_per_atom": -1.568, "band_gap_with_spin_orbit_eV": 0.0, "states_at_fermi_level_with_spin_orbit_per_eV_per_atom": 0.23, "dimensions_of_bonding": 3, "is_polar": false, "nearest_neighbours_Å": {"Y–As": 2.96, "Y–Sb": 3.0, "Y–Te": 3.08}, "neighbours": {"Y1": "2 As at 2.97 Å, 3 Sb (1 at 3.01 and 2 at 3.11 Å) and 1 Te at 3.08 Å", "Y2": "1 As at 2.96 Å, 3 Sb (2 at 3.00 and 1 at 3.12 Å) and 2 Te at 3.08 Å", "Sb1": "6 Y (4 at 3.00 and 2 at 3.01 Å) [octahedron]", "Sb2": "6 Y (4 at 3.11 and 2 at 3.12 Å) [octahedron]", "As": "6 Y (2 at 2.96 and 4 at 2.97 Å) [AsY₆ octahedron]", "Te": "6 Y at 3.08 Å [TeY₆ octahedron, angles 87 to 93°]"}, "lowest_mixture_of_other_formulas": [{"formula": "Y6Sb5Te", "space_group": "C2/m", "share_of_atoms": 0.6, "formation_energy_eV_per_atom": -1.47, "structure_is_from": "Alexandria"}, {"formula": "Y2AsTe", "space_group": "P6_3/mmc", "share_of_atoms": 0.2, "formation_energy_eV_per_atom": -1.787, "structure_is_by_analogy": true}, {"formula": "Y4As3Te", "space_group": "P6_3/mmc", "share_of_atoms": 0.2, "formation_energy_eV_per_atom": -1.823, "structure_is_by_analogy": true}], "energy_above_that_mixture_meV_per_atom": 35}, "structure": {"cell": {"a": 7.435, "b": 4.291, "c": 7.464, "beta": 109.42}, "sites": [["Y", "2m", 0.2591, 0, 0.7646], ["Y", "2n", 0.2507, 0.5, 0.237], ["Sb", "1a", 0, 0, 0], ["Sb", "1f", 0, 0.5, 0.5], ["As", "1e", 0.5, 0.5, 0], ["Te", "1g", 0.5, 0, 0.5]], "relaxed_in": "r²SCAN+rVV10", "before_relaxation": {"source": "a calculated one from the Alexandria database", "space_group": "P2/m", "cell": {"a": 7.469, "b": 4.312, "c": 7.494, "beta": 109.3}, "sites": [["Y", "2m", 0.2597, 0, 0.7648], ["Y", "2n", 0.2508, 0.5, 0.2374], ["Sb", "1a", 0, 0, 0], ["Sb", "1f", 0, 0.5, 0.5], ["As", "1e", 0.5, 0.5, 0], ["Te", "1g", 0.5, 0, 0.5]]}}, "notes_on_the_results": {"notes": ["Through its 2 As and 1 Te, Y1 shares edges with 3 Y, and corners with 9 Y (Y–As/Te–Y 89 to 180°). Through its 1 As and 2 Te, Y2 shares edges with 3 Y, and corners with 9 Y (Y–As/Te–Y 88 to 180°). That count leaves out Sb.", "No lower state came from starting with parallel spins."], "on_the_method": {"known_error": "On compounds with a large volume per atom in our tests, it missed measured formation enthalpies by 0.06 eV per atom and volumes by 1.7% on average. Its competing phases and elements may have used any of our builds. Put on one zero, their energies agreed within 0.13 meV per atom in nine of ten, but about one magnetic run in fifty ended in another state."}}, "run_times": {"relaxation_and_ground_state": ["The learned potential PET-MAD, first guess at the structure, which DFT may not use (8 atoms): 15 s on 4 vCPUs (Intel Xeon).", "r²SCAN+rVV10 single point, 2 runs (8 atoms): 10 s (128 k-points, light settings) and 15 s (48 k-points, spin-polarised) on 4 vCPUs (AMD EPYC).", "r²SCAN+rVV10 single point, 3 runs (8 atoms): from 6 s (128 k-points, spin-polarised, light settings) to 10 s (384 k-points) on 16 vCPUs (AMD EPYC), summing to 24 s.", "r²SCAN+rVV10 relaxation (8 atoms, 168 k-points, 5 steps): 11 s on 16 vCPUs (AMD EPYC).", "r²SCAN+rVV10 single point with band energies (8 atoms, 224 k-points, bands at 311 k-points): 15 s on 16 vCPUs (AMD EPYC).", "r²SCAN+rVV10 single point with density of states (8 atoms, 80 k-points, 640-point k-mesh for the density of states): 11 s on 16 vCPUs (AMD EPYC).", "r²SCAN+rVV10+SOC single point with density of states (8 atoms, 80 k-points, 640-point k-mesh for the density of states): 33 s on 16 vCPUs (AMD EPYC).", "Together these used 28 vCPU-minutes."]}}